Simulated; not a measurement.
{"formula": "C17H22O5S", "space_group": "P1", "property": "refractive index and optical absorption", "method": {"name": "r²SCAN+rVV10 by independent particles, moved to HSE06's gap, without excitons, local fields, phonons or spin–orbit coupling", "program": "dft", "known_error": "In our tests on three crystals of molecules or rare-gas atoms the refractive index was 6 to 9% too high, partly because their relaxed cells are denser than the measured ones."}, "notes": ["Local fields, which are strong in a molecule or a molecular ion, would lower the index most along its bonds, and can halve the birefringence, though they hardly changed a carbonate's.", "The onsets rest on HSE06's gap, which is too narrow in such crystals, and leave out excitons, which lower a real edge and so take back much of that error, or reverse it. In our two tests, that gap lay 0.3 and 0.4 eV above the measured edge of absorption.", "Coordinates of k are in the reciprocal axes of the conventional cell.", "The remaining notes are on the crystal's structure and ground state.", "In a crystal of molecules, the gap in r²SCAN+rVV10 was typically 35 to 45% narrower than by G₀W₀ in our tests."], "values": {"refractive_index_at_long_wavelengths": 1.7, "electronic_permittivity": 2.89, "refractive_index_at_589_nm": 1.73, "refractive_index_at_589_nm_by_polarisation": {"at 8° from b": 1.61, "at 18° from a": 1.76, "nearly perpendicular to the ab plane": 1.81}, "birefringence_at_long_wavelengths": 0.178, "birefringence_at_589_nm": 0.203, "abbe_number": 32, "onset_of_direct_absorption_at_1_per_μm_eV": 4.57, "onset_above_band_gap_eV": 0.01, "onset_of_direct_absorption_at_10_per_μm_eV": 4.84, "direct_absorption_at_589_nm_per_μm": 0, "efficiency_of_an_ideal_solar_cell_0.5_μm_thick_by_direct_absorption_percent": 0.0}, "structure": {"cell": {"a": 7.468, "b": 8.1, "c": 8.344, "alpha": 110.19, "beta": 100.9, "gamma": 115.61}, "sites": [["C", "1a", 0, 0, 0], ["C", "1a", -0.0017, 0.0728, 0.1761], ["C", "1a", 0.0566, 0.6261, 0.4395], ["C", "1a", 0.1102, 0.6673, 0.1113], ["C", "1a", 0.1949, 0.9852, 0.7859], ["C", "1a", 0.1962, 0.0615, 0.9778], ["C", "1a", 0.1953, 0.2033, 0.3352], ["C", "1a", 0.2216, 0.5836, 0.2036], ["C", "1a", 0.2632, 0.6686, 0.4091], ["C", "1a", 0.3711, 0.3788, 0.663], ["C", "1a", 0.3892, 0.1946, 0.1349], ["C", "1a", 0.3898, 0.2642, 0.3133], ["C", "1a", 0.6284, 0.9535, 0.5803], ["C", "1a", 0.6174, 0.9021, 0.0518], ["C", "1a", 0.7812, 0.1833, 0.6615], ["C", "1a", 0.9064, 0.6232, 0.1427], ["C", "1a", 0.9362, 0.7019, 0.3443], ["H", "1a", 0.0332, 0.873, 0.4122], ["H", "1a", 0.0736, 0.6024, 0.9628], ["H", "1a", 0.0856, 1.0028, 0.696], ["H", "1a", 0.1206, 0.4128, 0.1354], ["H", "1a", 0.2173, 0.8377, 0.1768], ["H", "1a", 0.3332, 0.6001, 0.4694], ["H", "1a", 0.3577, 0.0712, 0.792], ["H", "1a", 0.3246, 0.4045, 0.781], ["H", "1a", 0.3751, 0.623, 0.1885], ["H", "1a", 0.4466, 0.2893, 0.6592], ["H", "1a", 0.4859, 0.5289, 0.6761], ["H", "1a", 0.5418, 0.2478, 0.1191], ["H", "1a", 0.5425, 0.3695, 0.434], ["H", "1a", 0.494, 0.8977, 0.1043], ["H", "1a", 0.585, 0.7454, 0.9777], ["H", "1a", 0.6182, 0.9684, 0.9574], ["H", "1a", 0.7219, 0.2734, 0.7365], ["H", "1a", 0.8022, 0.2168, 0.5478], ["H", "1a", 0.7804, 0.654, 0.3548], ["H", "1a", 0.8505, 0.8956, 0.8766], ["H", "1a", 0.938, 0.2293, 0.7534], ["H", "1a", 0.9535, 0.4552, 0.3758], ["O", "1a", 0.1761, 0.2636, 0.501], ["O", "1a", 0.4196, 0.8932, 0.5052], ["O", "1a", 0.6829, 0.8322, 0.5785], ["O", "1a", 0.7295, 0.5289, 0.0163], ["O", "1a", 0.8174, 0.0311, 0.2109], ["S", "1a", 0.0923, 0.7058, 0.6823]], "relaxed_in": "r²SCAN+rVV10", "starting_structure": "a measured one from the Crystallography Open Database"}, "ground_state": {"method": "r²SCAN+rVV10", "program": "dft", "energy_above_hull_meV_per_atom": 178, "magnetic_order": "none"}, "notes_on_the_results": {"notes": ["Every transition is moved up by 1.00 eV, which makes the least direct gap 4.57 eV, as in HSE06. That is also its band gap.", "The transition across r²SCAN+rVV10's least direct gap, at the zone-boundary point k = (0.5, 0, −0.5), is weak: its Kane energy 2|p|²/m is 0.07 eV, as a mean over polarisations. The first transition at that point whose mean Kane energy is 1 eV or more lies 0.60 eV higher.", "The polarisations' onsets lie close together: their spread, from where one reaches 1 per μm to where all do, is 0.05 eV.", "Up to 12 eV, the mean ε₂, smoothed by 0.1 eV, has 5 peaks, of which the lowest in energy and the most prominent are 2.7 at 5.2 eV, 2.8 at 5.5 eV, 2.0 at 6.4 eV and 1.7 at 8.1 eV."]}, "run_times": {"this_property": ["HSE06 single point with band energies (45 atoms, 3×3×3 k-mesh, bands at 8 k-points): 32 s on 16 vCPUs (AMD EPYC).", "r²SCAN+rVV10 single point with independent-particle optics (45 atoms, 4×4×4 k-mesh, 164 bands, k·p interpolation between the k-points): 49 s on 16 vCPUs (AMD EPYC).", "r²SCAN+rVV10 single point with independent-particle optics (45 atoms, 4×4×4 k-mesh, 1 k-point for the optics, 66 empty bands): 44 s on 16 vCPUs (Intel Xeon).", "Together these used 33 vCPU-minutes."]}}